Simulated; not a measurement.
{"formula": "Li4PuO5", "space_group": "I4/m", "property": "relaxed structure and formation energy", "method": {"name": "r²SCAN", "program": "dft", "known_error": "On compounds of Pa to Cm in our tests, with or without rVV10, it missed over 50 measured formation enthalpies by 0.07 to 0.08 eV per atom and 147 volumes by 2.2% on average."}, "notes": ["A learned potential took the relaxation's first steps, and DFT finished it. No distortion of lower symmetry was looked for, except any that an order of spins or orbitals brings, so the crystal may be unstable against one.", "The values with spin–orbit coupling rest on a further run, with no atom moved and the spins started along c. All the others leave it out. With Pa to Cm we haven't tested the coupling's effect on the formation energy against measurement, and it can differ much between functionals and between programs.", "The hull is built from a list of measured and predicted phases of these elements, in the same method. Most of those were relaxed by a learned potential and then loosely by DFT, which in a few left the potential's cell as it was.", "In our tests the cohesive energies of Th to Cm missed by up to 1 eV per atom.", "The density takes Pu's mass number as 244.", "A label such as O1 counts that element's sites, in the structure's order.", "The formation energy is relative to bcc Li, distorted δ-Pu (not its usual form, antiferromagnetic in r²SCAN, unlike the real metal) and O₂ molecules.", "Our list of phases has no other structure of this formula, so none was compared.", "A partly filled 5f shell has several states in r²SCAN, and a calculation can end in one that is up to 0.1 eV per atom above the lowest, with another gap and another ranking of the magnetic orders.", "The moments on plutonium are the spins alone, without the orbital moment, which opposes the spin and is usually as large or larger. The real moments on plutonium, and their order, may be quite different, or they may vanish.", "Plutonium has no stable isotope, so this crystal is radioactive.", "Its gap is called direct or indirect in the zone of the magnetic cell, which is twice as large as the crystal's primitive cell and folds its bands. r²SCAN puts the filled 5f levels of plutonium too high and the empty ones too low, so the real gap may be much wider than r²SCAN's, as it was by 1.5 to 2 eV in our tests of three dioxides.", "With spin–orbit coupling a gap in r²SCAN is usually too narrow, so it needn't be nearer the real one than the gap without.", "r²SCAN can choose the wrong magnetic order, or give one to a crystal that really has none."], "caution": "Some of these results are doubtful; see the notes after them.", "values": {"formation_energy_eV_per_atom": -2.456, "energy_above_hull_meV_per_atom": 0, "cohesive_energy_eV_per_atom": 4.83, "band_gap_eV": 0.95, "gap_is_direct": false, "least_direct_gap_eV": 0.98, "density_g_per_cm3": 6.01, "volume_Å3_per_atom": 9.72, "magnetic_order": "antiferromagnetic", "kind_of_order_is_decided_in_this_method": true, "net_moment_μB_per_formula_unit": 0.0, "formation_energy_with_spin_orbit_eV_per_atom": -2.507, "band_gap_with_spin_orbit_eV": 0.83, "dimensions_of_bonding": 3, "is_polar": false, "nearest_neighbours_Å": {"Pu–O": 1.98, "Li–O": 2.03}, "neighbours": {"Li": "6 O at 2.03 to 2.25 Å [LiO₆ octahedron, uneven bonds, angles 82 to 95°]", "Pu": "6 O (4 at 1.98 and 2 at 2.22 Å) [PuO₆ octahedron, uneven bonds]", "O1": "4 Li at 2.12 Å and 2 Pu at 2.22 Å", "O2": "1 Pu at 1.98 Å and 5 Li at 2.03 to 2.25 Å"}, "shortest_distances_of_other_pairs_Å": {"Li–Li": 2.79, "Li–Pu": 3.02}, "lowest_mixture_of_other_formulas": [{"formula": "Li5PuO6", "space_group": "C2/m", "share_of_atoms": 0.6, "formation_energy_eV_per_atom": -2.358, "structure_is_from": "Alexandria"}, {"formula": "Li3PuO4", "space_group": "I4/mmm", "share_of_atoms": 0.4, "formation_energy_eV_per_atom": -2.588, "structure_is_by_analogy": true}], "energy_above_that_mixture_meV_per_atom": -6}, "measured": ["Measured: density 5.84 g/cm³ (tetragonal)."], "structure": {"cell": {"a": 6.62, "c": 4.438}, "sites": [["Li", "8h", 0.1922, 0.4135, 0], ["Pu", "2a", 0, 0, 0], ["O", "2b", 0, 0, 0.5], ["O", "8h", 0.0874, 0.7133, 0]], "relaxed_in": "r²SCAN", "before_relaxation": {"source": "a calculated one from the Alexandria database", "space_group": "I4/m", "cell": {"a": 6.737, "c": 4.418}, "sites": [["Li", "8h", 0.1912, 0.4101, 0], ["Pu", "2a", 0, 0, 0], ["O", "2b", 0, 0, 0.5], ["O", "8h", 0.0878, 0.7153, 0]]}}, "notes_on_the_results": {"notes": ["Through its 6 O, Li shares edges with 9 Li and 3 Pu, and corners with 5 Li (Li–O–Li 172 to 180°) and 1 Pu. Through its 6 O, Pu shares edges with 12 Li, and corners with 4 Li and 2 Pu (Pu–O–Pu 180°).", "The relaxed crystal is itself among the listed phases, one built by analogy with a form of Li₄NpO₅.", "In its magnetic order, a distortion strains the crystal by up to 0.5% and shifts atoms by up to 0.02 Å, which is averaged out in the structure that is given."]}, "run_times": {"relaxation_and_ground_state": ["The learned potential PET-OMat, first guess at the structure, which DFT may not use (10 atoms): 7 s on 4 vCPUs (Intel Xeon).", "r²SCAN single point, 9 runs (10 atoms): from 5 s (320 k-points, light settings) to 43 s (180 k-points, spin-polarised, light settings) on 4 vCPUs, summing to 2.8 min.", "r²SCAN single point, 20 runs (spin-polarised): from 7 s (20 atoms, 160 k-points, light settings) to 37 s (40 atoms, 96 k-points, light settings) on 16 vCPUs, summing to 6.8 min.", "r²SCAN relaxation, 3 runs (spin-polarised): from 32 s (10 atoms, 384 k-points, 7 steps) to 2.8 min (20 atoms, 120 k-points, 11 steps) on 16 vCPUs, summing to 4.3 min.", "r²SCAN single point with band energies, 4 runs (20 atoms, spin-polarised): from 15 s (75 k-points, bands at 14 k-points) to 35 s (216 k-points, bands at 348 k-points) on 16 vCPUs (AMD EPYC), summing to 1.7 min.", "r²SCAN+SOC single point with band energies, 2 runs (20 atoms, 75 k-points): 82 s (bands at 14 k-points) and 5.9 min (with a search for the band edges over many further k-points) on 16 vCPUs (AMD EPYC).", "Together these used 5.5 vCPU-hours."]}}